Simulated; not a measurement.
{"formula": "Na2PdPtO4", "space_group": "P2/m", "property": "relaxed structure and formation energy", "method": {"name": "r²SCAN", "program": "our DFT code", "known_error": "On oxides and halides in our tests, it missed measured formation enthalpies by 0.07 eV per atom and volumes by 1% on average. Its competing phases and elements may have used any of our builds. Put on one zero, their energies agreed within 0.13 meV per atom in nine of ten, but about one magnetic run in fifty ended in another state."}, "notes": ["A learned potential took the relaxation's first steps, and DFT finished it. No distortion of lower symmetry was looked for, except any that an order of spins or orbitals brings, so the crystal may be unstable against one.", "The values with spin–orbit coupling rest on a further run, with no atom moved. All the others leave it out. In our tests on six compounds, our DFT code and VASP differed by 0.01 eV per atom on average in the coupling's effect on the formation energy.", "The hull is built from a list of measured and predicted phases of these elements, in the same method. Most of those were relaxed by a learned potential and then loosely by DFT, which in a few left the potential's cell as it was.", "In our tests the cohesive energies of 22 transition metals missed by 0.4 eV per atom on average, and a compound carries its elements' errors in proportion.", "A label such as Na1 counts that element's sites, in the structure's order.", "The formation energy is relative to bcc Na, fcc Pd (ferromagnetic in r²SCAN, unlike the real metal; the moments lower that metal by about 10 meV per Pd atom), fcc Pt and O₂ molecules.", "Our list of phases has no other structure of this formula, so none was compared.", "In our tests on compounds of Rh, Ir, Pd, Pt or Au with oxygen or a halogen, the gap in r²SCAN was typically 30 to 50% narrower than HSE06's, which may itself be too wide."], "structure": {"cell": {"a": 5.859, "b": 3.043, "c": 5.995, "beta": 116.22}, "sites": [["Na", "1a", 0, 0, 0], ["Na", "1h", 0.5, 0.5, 0.5], ["Pd", "1c", 0, 0, 0.5], ["Pt", "1e", 0.5, 0.5, 0], ["O", "2m", 0.431, 0, 0.1861], ["O", "2n", 0.1237, 0.5, 0.754]], "relaxed_in": "r²SCAN", "before_relaxation": {"source": "a calculated one from the Alexandria database", "space_group": "P2/m", "cell": {"a": 5.971, "b": 3.088, "c": 6.09, "beta": 116.29}, "sites": [["Na", "1a", 0, 0, 0], ["Na", "1h", 0.5, 0.5, 0.5], ["Pd", "1c", 0, 0, 0.5], ["Pt", "1e", 0.5, 0.5, 0], ["O", "2m", 0.4289, 0, 0.1837], ["O", "2n", 0.1258, 0.5, 0.7525]]}}, "values": {"formation_energy_eV_per_atom": -1.127, "energy_above_hull_meV_per_atom": 32, "cohesive_energy_eV_per_atom": 4.04, "band_gap_eV": 1.27, "gap_is_direct": false, "least_direct_gap_eV": 1.59, "density_g_per_cm3": 7.13, "volume_Å3_per_atom": 11.99, "magnetic_order": "none", "formation_energy_with_spin_orbit_eV_per_atom": -1.138, "band_gap_with_spin_orbit_eV": 1.26, "least_direct_gap_with_spin_orbit_eV": 1.57, "dimensions_of_bonding": 3, "is_polar": false, "nearest_neighbours_Å": {"Pt–O": 2.03, "Pd–O": 2.05, "Na–O": 2.27}, "neighbours": {"Na1": "6 O (2 at 2.27 and 4 at 2.44 Å)", "Na2": "4 O at 2.31 Å [NaO₄ square, angles 82 to 98°]", "Pd": "4 O at 2.05 Å [PdO₄ square, angles 84 to 96°]", "Pt": "6 O (4 at 2.03 and 2 at 2.04 Å) [PtO₆ octahedron, angles 83 to 97°]", "O1": "2 Pt at 2.03 Å (97° apart) and 3 Na (1 at 2.27 and 2 at 2.31 Å)", "O2": "1 Pt at 2.04 Å, 2 Pd at 2.05 Å and 2 Na at 2.44 Å"}, "shortest_distances_of_other_pairs_Å": {"Na–Pd": 3.0, "Na–Pt": 3.0, "Na–Na": 3.04, "Pd–Pd": 3.04, "Pt–Pt": 3.04, "Pd–Pt": 3.48}, "lowest_mixture_of_other_formulas": [{"formula": "Na2PtO3", "space_group": "Fddd", "share_of_atoms": 0.6, "formation_energy_eV_per_atom": -1.335, "structure_is_from": "the Materials Project"}, {"formula": "NaPd3O4", "space_group": "Pm-3n", "share_of_atoms": 0.333, "formation_energy_eV_per_atom": -0.891, "structure_is_from": "the Materials Project"}, {"formula": "NaPt3O4", "space_group": "Pm-3n", "share_of_atoms": 0.067, "formation_energy_eV_per_atom": -0.91, "structure_is_from": "the Materials Project"}], "energy_above_that_mixture_meV_per_atom": 32}, "notes_on_the_results": {"notes": ["Through its 6 O, Na1 shares edges with 2 Na, 2 Pd and 4 Pt, and corners with 4 Na (Na–O–Na 99°) and 4 Pd. Through its 4 O, Na2 shares edges with 2 Na and 2 Pt, and corners with 4 Na (Na–O–Na 99°) and 4 Pt. Through its 4 O, Pd shares edges with 2 Na and 2 Pd, and corners with 4 Na and 4 Pt. Through its 6 O, Pt shares edges with 6 Na and 2 Pt, and corners with 4 Na and 4 Pd.", "No moments survive from a start with parallel spins.", "The band gap is indirect, from a point near k = (0.5, 0, −0.29) to a point near k = (0, 0.31, 0.5). The least direct gap lies at the zone-boundary point k = (0, 0.5, 0.5). Here k is in the reciprocal axes of the conventional cell."]}, "run_times": {"relaxation_and_ground_state": ["The learned potential PET-MAD, first guess at the structure, which DFT may not use (8 atoms): 17 s on 4 vCPUs (Intel Xeon).", "Our DFT code, r²SCAN single point, 3 runs (8 atoms): from 8 s (64 k-points) to 14 s (384 k-points) on 4 vCPUs (Intel Xeon), summing to 33 s.", "Our DFT code, r²SCAN relaxation (8 atoms, 100 k-points, 6 steps): 13 s on 4 vCPUs (Intel Xeon).", "Our DFT code, r²SCAN single point with band energies, 3 runs (8 atoms, 100 k-points): from 8 s (bands at 10 k-points) to 17 s (bands at 186 k-points) on 4 vCPUs (Intel Xeon), summing to 36 s.", "Our DFT code, r²SCAN+SOC single point with band energies (8 atoms, 64 k-points, bands at 15 k-points): 18 s on 4 vCPUs (Intel Xeon).", "Together these used 7.8 vCPU-minutes."]}}